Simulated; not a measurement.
{"series": "dissociative adsorption, as the reaction changes (crystal: Ge; face: (001)-2×1; cover of the other sites: none; at the two atoms of one dimer (bare Ge and bare Si))", "what_changes": "the reaction", "about": "These values are gathered from the members' own records, and the series may have further members that aren't given here. A pair of members is compared in the methods that have both. The methods disagree on it if two put it in opposite orders, each by more than any stated margin, and it's otherwise too close to tell if one is within that margin. Signs are counted likewise. A percentage is null where the mean size is within the margin. Agreement between methods doesn't show that they're right.", "quantities": [{"quantity": "the barrier from the lowest earlier minimum on the surface to the saddle, in eV", "methods_and_checks": ["Plane-wave PAW DFT on slabs in the DFT code, with no zero-point terms. A learned potential proposed the structures, r²SCAN+rVV10 converged them, and any other method is a single point on those. This sort of step missed our check against measurements. Against 3 measured activation energies of hydrides' and HCl's sticking on Si(001) and Ge(001), with zero-point terms added and the lowest of our mechanisms for each, r²SCAN+rVV10 was off by 0.33 eV on average (98% of their mean size), and too low in each. On the same structures the error was 0.26 eV (77%) in HSE06-D3(BJ), 0.21 eV (62%) in rev-vdW-DF2, 0.19 eV (57%) in RPBE. An apparent activation energy of sticking is only a rough measure of the saddle's energy from the gas. RPBE has no dispersion term, so can put a state that dispersion binds, as it does a large adsorbed molecule, far too high. The methods' agreement is therefore also counted without it."], "members": [{"member": "AsH₃(g) → AsH₂* + H*", "note": "Its reaction energy is for the product in which AsH₂ goes to the Ge atom and H to the Si atom, and its other values are for a path on which AsH₂ goes to the Si atom and H to the Ge atom.", "r²SCAN+rVV10": 0.64, "HSE06-D3(BJ)": 0.73, "rev-vdW-DF2": 0.65, "RPBE": 0.64}, {"member": "BH₃(g) → BH₂* + H*", "note": "Its own record lists a doubt.", "r²SCAN+rVV10": 0.12, "HSE06-D3(BJ)": 0.13, "rev-vdW-DF2": 0.14, "RPBE": 0.14}, {"member": "GeH₄(g) → GeH₃* + H*", "r²SCAN+rVV10": 0.45, "HSE06-D3(BJ)": 0.53, "rev-vdW-DF2": 0.48, "RPBE": 0.34}, {"member": "PH₃(g) → PH₂* + H*", "r²SCAN+rVV10": 0.8, "HSE06-D3(BJ)": 0.91, "rev-vdW-DF2": 0.81, "RPBE": 0.8}, {"member": "SiH₂Cl₂(g) → SiHCl₂* + H*", "r²SCAN+rVV10": 0.47, "HSE06-D3(BJ)": 0.57, "rev-vdW-DF2": 0.5, "RPBE": 0.26}, {"member": "SiH₃CH₃(g) → SiH₂CH₃* + H*", "note": "Its own record says why its value may be off, so it's left out here."}, {"member": "SiH₄(g) → SiH₃* + H*", "note": "Its own record says why its value may be off, so it's left out here."}, {"member": "Si₂H₆(g) → Si₂H₅* + H*", "r²SCAN+rVV10": 0.3, "HSE06-D3(BJ)": 0.39, "rev-vdW-DF2": 0.4, "RPBE": 0.24}], "agreement": {"margin": 0.03, "all methods but RPBE": {"on_each_member's_sign": {"agree": 6, "disagree": 0}, "on_each_pair's_order": {"agree": 14, "disagree": 0, "too_close_to_tell": 1}}, "all methods": {"on_each_member's_sign": {"agree": 6, "disagree": 0}, "on_each_pair's_order": {"agree": 13, "disagree": 1, "too_close_to_tell": 1}}, "HSE06-D3(BJ) against r²SCAN+rVV10": {"on_each_member's_sign": {"agree": 6, "disagree": 0}, "on_each_pair's_order": {"agree": 14, "disagree": 0, "too_close_to_tell": 1}, "mean_difference": 0.08, "mean_absolute_difference_as_percent_of_the_mean_size": 17.3, "mean_absolute_difference_in_changes_between_members_as_percent_of_their_mean_size": 12.6}, "rev-vdW-DF2 against r²SCAN+rVV10": {"on_each_member's_sign": {"agree": 6, "disagree": 0}, "on_each_pair's_order": {"agree": 14, "disagree": 0, "too_close_to_tell": 1}, "mean_difference": 0.0333, "mean_absolute_difference_as_percent_of_the_mean_size": 7.2, "mean_absolute_difference_in_changes_between_members_as_percent_of_their_mean_size": 11.7}, "RPBE against r²SCAN+rVV10": {"on_each_member's_sign": {"agree": 6, "disagree": 0}, "on_each_pair's_order": {"agree": 13, "disagree": 0, "too_close_to_tell": 2}, "mean_difference": -0.06, "mean_absolute_difference_as_percent_of_the_mean_size": 14.4, "mean_absolute_difference_in_changes_between_members_as_percent_of_their_mean_size": 34.7}}}, {"quantity": "the largest rise on the whole way from the reactants to the products, any desorption included, in eV", "methods_and_checks": ["Plane-wave PAW DFT on slabs in the DFT code, with no zero-point terms. A learned potential proposed the structures, r²SCAN+rVV10 converged them, and any other method is a single point on those. This sort of step missed our check against measurements. Against 3 measured activation energies of hydrides' and HCl's sticking on Si(001) and Ge(001), with zero-point terms added and the lowest of our mechanisms for each, r²SCAN+rVV10 was off by 0.33 eV on average (98% of their mean size), and too low in each. On the same structures the error was 0.26 eV (77%) in HSE06-D3(BJ), 0.21 eV (62%) in rev-vdW-DF2, 0.19 eV (57%) in RPBE. An apparent activation energy of sticking is only a rough measure of the saddle's energy from the gas. RPBE has no dispersion term, so can put a state that dispersion binds, as it does a large adsorbed molecule, far too high. The methods' agreement is therefore also counted without it."], "members": [{"member": "AsH₃(g) → AsH₂* + H*", "note": "Its reaction energy is for the product in which AsH₂ goes to the Ge atom and H to the Si atom, and its other values are for a path on which AsH₂ goes to the Si atom and H to the Ge atom.", "r²SCAN+rVV10": 0.64, "HSE06-D3(BJ)": 0.73, "rev-vdW-DF2": 0.65, "RPBE": 0.64}, {"member": "BH₃(g) → BH₂* + H*", "note": "Its own record lists a doubt.", "r²SCAN+rVV10": 0.12, "HSE06-D3(BJ)": 0.13, "rev-vdW-DF2": 0.14, "RPBE": 0.14}, {"member": "GeH₄(g) → GeH₃* + H*", "r²SCAN+rVV10": 0.45, "HSE06-D3(BJ)": 0.53, "rev-vdW-DF2": 0.48, "RPBE": 0.51}, {"member": "PH₃(g) → PH₂* + H*", "r²SCAN+rVV10": 0.8, "HSE06-D3(BJ)": 0.91, "rev-vdW-DF2": 0.81, "RPBE": 0.8}, {"member": "SiH₂Cl₂(g) → SiHCl₂* + H*", "r²SCAN+rVV10": 0.47, "HSE06-D3(BJ)": 0.57, "rev-vdW-DF2": 0.5, "RPBE": 0.67}, {"member": "SiH₃CH₃(g) → SiH₂CH₃* + H*", "note": "Its own record says why its value may be off, so it's left out here."}, {"member": "SiH₄(g) → SiH₃* + H*", "note": "Its own record says why its value may be off, so it's left out here."}, {"member": "Si₂H₆(g) → Si₂H₅* + H*", "r²SCAN+rVV10": 0.3, "HSE06-D3(BJ)": 0.39, "rev-vdW-DF2": 0.4, "RPBE": 0.48}], "agreement": {"margin": 0.03, "all methods but RPBE": {"on_each_member's_sign": {"agree": 6, "disagree": 0}, "on_each_pair's_order": {"agree": 14, "disagree": 0, "too_close_to_tell": 1}}, "all methods": {"on_each_member's_sign": {"agree": 6, "disagree": 0}, "on_each_pair's_order": {"agree": 12, "disagree": 0, "too_close_to_tell": 3}}, "HSE06-D3(BJ) against r²SCAN+rVV10": {"on_each_member's_sign": {"agree": 6, "disagree": 0}, "on_each_pair's_order": {"agree": 14, "disagree": 0, "too_close_to_tell": 1}, "mean_difference": 0.08, "mean_absolute_difference_as_percent_of_the_mean_size": 17.3, "mean_absolute_difference_in_changes_between_members_as_percent_of_their_mean_size": 12.6}, "rev-vdW-DF2 against r²SCAN+rVV10": {"on_each_member's_sign": {"agree": 6, "disagree": 0}, "on_each_pair's_order": {"agree": 14, "disagree": 0, "too_close_to_tell": 1}, "mean_difference": 0.0333, "mean_absolute_difference_as_percent_of_the_mean_size": 7.2, "mean_absolute_difference_in_changes_between_members_as_percent_of_their_mean_size": 11.7}, "RPBE against r²SCAN+rVV10": {"on_each_member's_sign": {"agree": 6, "disagree": 0}, "on_each_pair's_order": {"agree": 12, "disagree": 0, "too_close_to_tell": 3}, "mean_difference": 0.0767, "mean_absolute_difference_as_percent_of_the_mean_size": 16.5, "mean_absolute_difference_in_changes_between_members_as_percent_of_their_mean_size": 35.6}}}, {"quantity": "the saddle's energy from the gas, in eV", "methods_and_checks": ["Plane-wave PAW DFT on slabs in the DFT code, with no zero-point terms. A learned potential proposed the structures, r²SCAN+rVV10 converged them, and any other method is a single point on those. This sort of step missed our check against measurements. Against 3 measured activation energies of hydrides' and HCl's sticking on Si(001) and Ge(001), with zero-point terms added and the lowest of our mechanisms for each, r²SCAN+rVV10 was off by 0.33 eV on average (98% of their mean size), and too low in each. On the same structures the error was 0.26 eV (77%) in HSE06-D3(BJ), 0.21 eV (62%) in rev-vdW-DF2, 0.19 eV (57%) in RPBE. An apparent activation energy of sticking is only a rough measure of the saddle's energy from the gas. RPBE has no dispersion term, so can put a state that dispersion binds, as it does a large adsorbed molecule, far too high. The methods' agreement is therefore also counted without it."], "members": [{"member": "AsH₃(g) → AsH₂* + H*", "note": "Its reaction energy is for the product in which AsH₂ goes to the Ge atom and H to the Si atom, and its other values are for a path on which AsH₂ goes to the Si atom and H to the Ge atom.", "r²SCAN+rVV10": -0.31, "HSE06-D3(BJ)": -0.37, "rev-vdW-DF2": -0.08, "RPBE": 0.33}, {"member": "BH₃(g) → BH₂* + H*", "note": "Its own record lists a doubt.", "r²SCAN+rVV10": -1.68, "HSE06-D3(BJ)": -1.63, "rev-vdW-DF2": -1.35, "RPBE": -1.05}, {"member": "GeH₄(g) → GeH₃* + H*", "r²SCAN+rVV10": 0.0, "HSE06-D3(BJ)": -0.02, "rev-vdW-DF2": 0.14, "RPBE": 0.51}, {"member": "PH₃(g) → PH₂* + H*", "r²SCAN+rVV10": -0.44, "HSE06-D3(BJ)": -0.42, "rev-vdW-DF2": -0.2, "RPBE": 0.2}, {"member": "SiH₂Cl₂(g) → SiHCl₂* + H*", "r²SCAN+rVV10": -0.06, "HSE06-D3(BJ)": -0.15, "rev-vdW-DF2": 0.07, "RPBE": 0.67}, {"member": "SiH₃CH₃(g) → SiH₂CH₃* + H*", "note": "Its own record says why its value may be off, so it's left out here."}, {"member": "SiH₄(g) → SiH₃* + H*", "note": "Its own record says why its value may be off, so it's left out here."}, {"member": "Si₂H₆(g) → Si₂H₅* + H*", "r²SCAN+rVV10": -0.3, "HSE06-D3(BJ)": -0.38, "rev-vdW-DF2": -0.1, "RPBE": 0.48}], "agreement": {"margin": 0.03, "all methods but RPBE": {"on_each_member's_sign": {"agree": 4, "disagree": 1, "too_close_to_tell": 1}, "on_each_pair's_order": {"agree": 14, "disagree": 0, "too_close_to_tell": 1}}, "all methods": {"on_each_member's_sign": {"agree": 1, "disagree": 4, "too_close_to_tell": 1}, "on_each_pair's_order": {"agree": 12, "disagree": 1, "too_close_to_tell": 2}}, "HSE06-D3(BJ) against r²SCAN+rVV10": {"on_each_member's_sign": {"agree": 5, "disagree": 0, "too_close_to_tell": 1}, "on_each_pair's_order": {"agree": 14, "disagree": 0, "too_close_to_tell": 1}, "mean_difference": -0.03, "mean_absolute_difference_as_percent_of_the_mean_size": 11.5, "mean_absolute_difference_in_changes_between_members_as_percent_of_their_mean_size": 10.9}, "rev-vdW-DF2 against r²SCAN+rVV10": {"on_each_member's_sign": {"agree": 4, "disagree": 1, "too_close_to_tell": 1}, "on_each_pair's_order": {"agree": 14, "disagree": 0, "too_close_to_tell": 1}, "mean_difference": 0.212, "mean_absolute_difference_as_percent_of_the_mean_size": 45.5, "mean_absolute_difference_in_changes_between_members_as_percent_of_their_mean_size": 13.9}, "RPBE against r²SCAN+rVV10": {"on_each_member's_sign": {"agree": 1, "disagree": 4, "too_close_to_tell": 1}, "on_each_pair's_order": {"agree": 12, "disagree": 1, "too_close_to_tell": 2}, "mean_difference": 0.655, "mean_absolute_difference_as_percent_of_the_mean_size": 140.9, "mean_absolute_difference_in_changes_between_members_as_percent_of_their_mean_size": 17.3}}}, {"quantity": "the adsorption energy, in eV", "methods_and_checks": ["Plane-wave PAW DFT on slabs in the DFT code, with no zero-point terms. A learned potential proposed the structures, r²SCAN+rVV10 converged them, and any other method is a single point on those. This sort of step missed our check against measurements. Against 3 measured activation energies of hydrides' and HCl's sticking on Si(001) and Ge(001), with zero-point terms added and the lowest of our mechanisms for each, r²SCAN+rVV10 was off by 0.33 eV on average (98% of their mean size), and too low in each. On the same structures the error was 0.26 eV (77%) in HSE06-D3(BJ), 0.21 eV (62%) in rev-vdW-DF2, 0.19 eV (57%) in RPBE. An apparent activation energy of sticking is only a rough measure of the saddle's energy from the gas. RPBE has no dispersion term, so can put a state that dispersion binds, as it does a large adsorbed molecule, far too high. The methods' agreement is therefore also counted without it."], "members": [{"member": "AsH₃(g) → AsH₂* + H*", "note": "Its reaction energy is for the product in which AsH₂ goes to the Ge atom and H to the Si atom, and its other values are for a path on which AsH₂ goes to the Si atom and H to the Ge atom.", "r²SCAN+rVV10": -0.95, "HSE06-D3(BJ)": -1.1, "rev-vdW-DF2": -0.73, "RPBE": -0.31}, {"member": "BH₃(g) → BH₂* + H*", "note": "Its own record lists a doubt.", "r²SCAN+rVV10": -1.8, "HSE06-D3(BJ)": -1.76, "rev-vdW-DF2": -1.49, "RPBE": -1.19}, {"member": "GeH₄(g) → GeH₃* + H*", "r²SCAN+rVV10": -0.45, "HSE06-D3(BJ)": -0.55, "rev-vdW-DF2": -0.34, "RPBE": 0.17}, {"member": "PH₃(g) → PH₂* + H*", "r²SCAN+rVV10": -1.24, "HSE06-D3(BJ)": -1.33, "rev-vdW-DF2": -1.02, "RPBE": -0.6}, {"member": "SiH₂Cl₂(g) → SiHCl₂* + H*", "r²SCAN+rVV10": -0.53, "HSE06-D3(BJ)": -0.71, "rev-vdW-DF2": -0.43, "RPBE": 0.4}, {"member": "SiH₃CH₃(g) → SiH₂CH₃* + H*", "note": "Its own record lists a doubt. Its reaction energy is for the product in which SiH₂CH₃ goes to the Ge atom and H to the Si atom, and its other values are for a path on which SiH₂CH₃ goes to the Si atom and H to the Ge atom.", "r²SCAN+rVV10": -0.59, "HSE06-D3(BJ)": -0.72, "rev-vdW-DF2": -0.44, "RPBE": 0.24}, {"member": "SiH₄(g) → SiH₃* + H*", "note": "Its own record lists a doubt. Its reaction energy is for the product in which SiH₃ goes to the Ge atom and H to the Si atom, and its other values are for a path on which SiH₃ goes to the Si atom and H to the Ge atom.", "r²SCAN+rVV10": -0.41, "HSE06-D3(BJ)": -0.51, "rev-vdW-DF2": -0.3, "RPBE": 0.21}, {"member": "Si₂H₆(g) → Si₂H₅* + H*", "r²SCAN+rVV10": -0.6, "HSE06-D3(BJ)": -0.77, "rev-vdW-DF2": -0.49, "RPBE": 0.24}], "agreement": {"margin": 0.03, "all methods but RPBE": {"on_each_member's_sign": {"agree": 8, "disagree": 0}, "on_each_pair's_order": {"agree": 26, "disagree": 0, "too_close_to_tell": 2}}, "all methods": {"on_each_member's_sign": {"agree": 3, "disagree": 5}, "on_each_pair's_order": {"agree": 20, "disagree": 4, "too_close_to_tell": 4}}, "HSE06-D3(BJ) against r²SCAN+rVV10": {"on_each_member's_sign": {"agree": 8, "disagree": 0}, "on_each_pair's_order": {"agree": 26, "disagree": 0, "too_close_to_tell": 2}, "mean_difference": -0.11, "mean_absolute_difference_as_percent_of_the_mean_size": 14.6, "mean_absolute_difference_in_changes_between_members_as_percent_of_their_mean_size": 14.2}, "rev-vdW-DF2 against r²SCAN+rVV10": {"on_each_member's_sign": {"agree": 8, "disagree": 0}, "on_each_pair's_order": {"agree": 26, "disagree": 0, "too_close_to_tell": 2}, "mean_difference": 0.166, "mean_absolute_difference_as_percent_of_the_mean_size": 20.2, "mean_absolute_difference_in_changes_between_members_as_percent_of_their_mean_size": 16.0}, "RPBE against r²SCAN+rVV10": {"on_each_member's_sign": {"agree": 3, "disagree": 5}, "on_each_pair's_order": {"agree": 21, "disagree": 4, "too_close_to_tell": 3}, "mean_difference": 0.716, "mean_absolute_difference_as_percent_of_the_mean_size": 87.2, "mean_absolute_difference_in_changes_between_members_as_percent_of_their_mean_size": 26.6}}}, {"quantity": "the reaction energy, in eV", "methods_and_checks": ["Plane-wave PAW DFT on slabs in the DFT code, with no zero-point terms. A learned potential proposed the structures, r²SCAN+rVV10 converged them, and any other method is a single point on those. This sort of step missed our check against measurements. Against 3 measured activation energies of hydrides' and HCl's sticking on Si(001) and Ge(001), with zero-point terms added and the lowest of our mechanisms for each, r²SCAN+rVV10 was off by 0.33 eV on average (98% of their mean size), and too low in each. On the same structures the error was 0.26 eV (77%) in HSE06-D3(BJ), 0.21 eV (62%) in rev-vdW-DF2, 0.19 eV (57%) in RPBE. An apparent activation energy of sticking is only a rough measure of the saddle's energy from the gas. RPBE has no dispersion term, so can put a state that dispersion binds, as it does a large adsorbed molecule, far too high. The methods' agreement is therefore also counted without it."], "members": [{"member": "AsH₃(g) → AsH₂* + H*", "note": "Its reaction energy is for the product in which AsH₂ goes to the Ge atom and H to the Si atom, and its other values are for a path on which AsH₂ goes to the Si atom and H to the Ge atom.", "r²SCAN+rVV10": -2.08, "HSE06-D3(BJ)": -2.13, "rev-vdW-DF2": -1.73, "RPBE": -1.38}, {"member": "BH₃(g) → BH₂* + H*", "note": "Its own record lists a doubt.", "r²SCAN+rVV10": -1.94, "HSE06-D3(BJ)": -1.91, "rev-vdW-DF2": -1.67, "RPBE": -1.3}, {"member": "GeH₄(g) → GeH₃* + H*", "r²SCAN+rVV10": -1.98, "HSE06-D3(BJ)": -2.02, "rev-vdW-DF2": -1.63, "RPBE": -1.29}, {"member": "PH₃(g) → PH₂* + H*", "r²SCAN+rVV10": -1.87, "HSE06-D3(BJ)": -1.91, "rev-vdW-DF2": -1.51, "RPBE": -1.14}, {"member": "SiH₂Cl₂(g) → SiHCl₂* + H*", "r²SCAN+rVV10": -2.07, "HSE06-D3(BJ)": -2.2, "rev-vdW-DF2": -1.72, "RPBE": -1.07}, {"member": "SiH₃CH₃(g) → SiH₂CH₃* + H*", "note": "Its own record lists a doubt. Its reaction energy is for the product in which SiH₂CH₃ goes to the Ge atom and H to the Si atom, and its other values are for a path on which SiH₂CH₃ goes to the Si atom and H to the Ge atom.", "r²SCAN+rVV10": -2.0, "HSE06-D3(BJ)": -2.07, "rev-vdW-DF2": -1.63, "RPBE": -1.12}, {"member": "SiH₄(g) → SiH₃* + H*", "note": "Its own record lists a doubt. Its reaction energy is for the product in which SiH₃ goes to the Ge atom and H to the Si atom, and its other values are for a path on which SiH₃ goes to the Si atom and H to the Ge atom.", "r²SCAN+rVV10": -1.88, "HSE06-D3(BJ)": -1.92, "rev-vdW-DF2": -1.52, "RPBE": -1.2}, {"member": "Si₂H₆(g) → Si₂H₅* + H*", "r²SCAN+rVV10": -2.13, "HSE06-D3(BJ)": -2.28, "rev-vdW-DF2": -1.76, "RPBE": -1.12}], "agreement": {"margin": 0.03, "all methods but RPBE": {"on_each_member's_sign": {"agree": 8, "disagree": 0}, "on_each_pair's_order": {"agree": 20, "disagree": 2, "too_close_to_tell": 6}}, "all methods": {"on_each_member's_sign": {"agree": 8, "disagree": 0}, "on_each_pair's_order": {"agree": 8, "disagree": 14, "too_close_to_tell": 6}}, "HSE06-D3(BJ) against r²SCAN+rVV10": {"on_each_member's_sign": {"agree": 8, "disagree": 0}, "on_each_pair's_order": {"agree": 23, "disagree": 0, "too_close_to_tell": 5}, "mean_difference": -0.0612, "mean_absolute_difference_as_percent_of_the_mean_size": 3.4, "mean_absolute_difference_in_changes_between_members_as_percent_of_their_mean_size": 56.0}, "rev-vdW-DF2 against r²SCAN+rVV10": {"on_each_member's_sign": {"agree": 8, "disagree": 0}, "on_each_pair's_order": {"agree": 22, "disagree": 2, "too_close_to_tell": 4}, "mean_difference": 0.348, "mean_absolute_difference_as_percent_of_the_mean_size": 17.4, "mean_absolute_difference_in_changes_between_members_as_percent_of_their_mean_size": 26.0}, "RPBE against r²SCAN+rVV10": {"on_each_member's_sign": {"agree": 8, "disagree": 0}, "on_each_pair's_order": {"agree": 10, "disagree": 11, "too_close_to_tell": 7}, "mean_difference": 0.791, "mean_absolute_difference_as_percent_of_the_mean_size": 39.7, "mean_absolute_difference_in_changes_between_members_as_percent_of_their_mean_size": 148.3}}}]}